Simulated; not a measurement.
{"formula": "C12H13N5O2", "space_group": "P-1", "property": "spin–orbit splittings at the band edges", "method": {"name": "r²SCAN with spin–orbit coupling", "program": "dft", "known_error": "In our tests on 11 semiconductors with no atom heavier than tellurium, r²SCAN's split-off energies were typically 5% under the measured ones (in Carrier and Wei, arXiv:cond-mat/0403409), while its gaps are usually too narrow, and its spin splittings have had only one test against measurement (Sakano et al., arXiv:1205.3005)."}, "notes": ["The bands, and so the gap, were made self-consistent with spin–orbit coupling, with no atom moved.", "The crystal has an inversion, which with time reversal keeps every level twofold, so no band's spins are split.", "Coordinates of k are in the reciprocal axes of the conventional cell."], "caution": "The crystal's structure or ground state is in some doubt; see the notes after the results.", "structure": {"cell": {"a": 6.826, "b": 7.412, "c": 12.147, "alpha": 104.84, "beta": 93.66, "gamma": 103.17}, "sites": [["C", "2i", 0.0502, 0.2035, 0.3271], ["C", "2i", 0.0746, 0.1507, 0.6429], ["C", "2i", 0.125, 0.8522, 0.6178], ["C", "2i", 0.1286, 0.3239, 0.9663], ["C", "2i", 0.1519, 0.052, 0.286], ["C", "2i", 0.2541, 0.0214, 0.9089], ["C", "2i", 0.2775, 0.2165, 0.9157], ["C", "2i", 0.3934, 0.7691, 0.5201], ["C", "2i", 0.392, 0.9231, 0.8617], ["C", "2i", 0.4143, 0.7872, 0.1745], ["C", "2i", 0.4408, 0.9823, 0.1811], ["C", "2i", 0.4455, 0.3083, 0.8733], ["H", "2i", -0.0276, 0.2378, 0.9383], ["H", "2i", 0.0573, 0.4277, 0.6477], ["H", "2i", 0.1435, 0.4565, 0.9406], ["H", "2i", 0.1529, 0.3647, 0.0603], ["H", "2i", 0.1245, 0.9445, 0.9402], ["H", "2i", 0.2627, 0.3508, 0.5884], ["H", "2i", 0.289, 0.7115, 0.2084], ["H", "2i", 0.3397, 0.2356, 0.2263], ["H", "2i", 0.3385, 0.7763, 0.4355], ["H", "2i", 0.3703, 0.7713, 0.8569], ["H", "2i", 0.4668, 0.6512, 0.5118], ["H", "2i", 0.4674, 0.4593, 0.8764], ["H", "2i", 0.4968, 0.9054, 0.5683], ["O", "2i", 0.2247, 0.719, 0.5817], ["O", "2i", 0.2553, 0.4365, 0.2701], ["N", "2i", 0.0906, 0.8798, 0.3037], ["N", "2i", 0.0994, 0.3842, 0.318], ["N", "2i", 0.1374, 0.3245, 0.6268], ["N", "2i", 0.1863, 0.0229, 0.6025], ["N", "2i", 0.3104, 0.0937, 0.2286]], "relaxed_in": "r²SCAN+rVV10", "starting_structure": "a measured one from the Crystallography Open Database"}, "values": {"r²SCAN_gap_without_the_coupling_eV": 1.88, "r²SCAN_gap_with_the_coupling_eV": 1.88, "valence_top_at": "near k = (−0.33, 0.5, 0.33)", "conduction_bottom_at": "near k = (0.02, 0.48, −0.44)", "valence_spin_splitting_meV": 0, "valence_spin_splitting_coefficient_α_eV_Å": 0, "conduction_spin_splitting_meV": 0, "conduction_spin_splitting_coefficient_α_eV_Å": 0}, "ground_state": {"method": "r²SCAN+rVV10", "program": "dft", "energy_above_hull_meV_per_atom": 247, "magnetic_order": "none"}, "notes_on_the_results": {"notes": ["Without the coupling, neither edge is a threefold level that lies clear of the other bands, so no split-off energy is given.", "The remaining notes are on the crystal's structure and ground state.", "In our tests on crystals of molecules, so narrow a gap in r²SCAN+rVV10 was typically 25 to 40% narrower than HSE06's, which may itself be too narrow."]}, "run_times": {"this_property": ["r²SCAN single point, 2 runs (64 atoms): 5 s (18 k-points) and 24 s (90 k-points) on 16 vCPUs (AMD EPYC).", "r²SCAN single point with band energies, 2 runs (64 atoms, 18 k-points): 25 s (bands at 90 k-points) and 28 s (bands at 62 k-points) on 16 vCPUs (AMD EPYC).", "r²SCAN+SOC single point with band energies (64 atoms, 18 k-points, with a search for the band edges over many further k-points): 31 s on 16 vCPUs (Intel Xeon).", "Together these used 30 vCPU-minutes."]}}